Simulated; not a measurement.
{"material": "amorphous SiO₂/largely crystalline HfO₂ with an oxide layer of 75% Al and 25% Ga", "family": "dipole layers between amorphous silica and largely crystalline hafnia", "design": {"dopant": "Ga", "codopant": "Al", "share": 75}, "added_cations_1e14_per_cm2": {"Al": 5.44, "Ga": 1.81}, "method": "Learned potentials made this structure. NEP89 quenched the two films, and PET-MAD relaxed them, and then, with every mass set to 25 u, melted the middle of the stack at 5000 K, held it at 3200 K for 4.5 ps, cooled it to 1400 K in 9 ps and then to 100 K, and relaxed it. r²SCAN at 500 eV (PAW, Γ point, dipole correction) then relaxed it for up to 12 steps, towards 0.12 eV/Å. Atoms tagged 0 stayed where the potentials put them, and those tagged 2 moved as one body. The undoped stacks' and crystalline oxides' values were calculated beforehand in the DFT code, with the same PAW files. A threshold shift is the vacuum step of a blank, which is the same stack with a layer of HfO₂, less this stack's.", "check_against_measurements": "This method missed its check: for six elements, differences between mean shifts were 0.32 V off, where 0.25 was allowed and predicting no change gives 0.44. That supports a large change's direction, and not its size. The other quantities are unchecked. Measured with Al alone, in other stacks: +40 mV for each 10¹⁴/cm² (Suarez-Segovia et al., IEEE Electron Device Letters), and +0.12 V for 0.56 nm of its oxide (Zheng et al., IEEE Transactions on Electron Devices, 2022). No measured shift was compared for Ga.", "limits": "There is no silicon channel, gate metal or fixed charge, and the layer was put at the interface by hand. The potentials have no explicit long-range electrostatics. PET-MAD's energies favour large dipoles more than r²SCAN's do, so it probably exaggerates differences between layers. The slab's free faces can set its gap. The melt's height is fixed by an assumed volume for each oxide, which the added thickness mostly repeats.", "note": "This is one small glass. Its step scatters from glass to glass by 0.6 to 1.2 V, depending on the layer, so only the mean of many is a prediction. A state's shares are as the DFT code divides it among the atoms, and another division would give other shares.", "zero_of_the_shifts": "The blank only adds HfO₂ to HfO₂, which should shift nothing, yet its vacuum step lies 0.26 ± 0.05 V from that of the stack with no layer, for an unknown cause. So the zero of these shifts is unsure by about that much, and those from the blank were mostly more negative than the measured ones.", "threshold_shift_of_all_cells_V": {"mean": 0.193, "standard_error": 0.076, "cells": 128, "mean_from_the_stack_with_no_layer": 0.458}, "r2SCAN": {"vacuum_step_hafnia_less_silica_eV": -1.762, "slab_gap_eV": 4.137, "highest_filled_state_shares": {"O": 0.96, "Si": 0.02, "Hf": 0.0, "Al": 0.02, "Ga": 0.0}, "lowest_empty_state_shares": {"O": 0.4, "Si": 0.0, "Hf": 0.57, "Al": 0.0, "Ga": 0.01}, "threshold_shift_V": -0.241, "largest_force_left_eV_per_angstrom": 0.114, "dopants": {"Al": {"effective_coordination_number": 4.1, "oxygen_bond_angstrom": 1.798, "share_of_its_oxygens_on_Si": 0.48, "share_of_its_oxygens_on_Hf": 0.57}, "Ga": {"effective_coordination_number": 3.86, "oxygen_bond_angstrom": 1.86, "share_of_its_oxygens_on_Si": 0.57, "share_of_its_oxygens_on_Hf": 0.43}}, "Si_O_Si_bridges": 42, "oxygens_on_one_Si": 12, "O_O_bonds": 0}, "structure_from_the_learned_potentials": {"cell_angstrom": [10.5, 10.5, 29.0], "elements": "O O Si O Si Si Si O O O O Si O O O O O O O Si O Si O Si O Si Si O O Si O Si O O O O O Si O O Si O Si Si O O Si O O O O Si Si O O O Si O Si O O O O O O O O Si O Si Si O Hf O O Hf O Hf O O Hf O Hf O O O O O Hf Hf O O Hf O O O O Hf O O Hf O O O O O O O Hf Hf O O O O Hf O Hf O Hf Hf O O Hf Hf Hf O O Hf O O Hf O Hf O O O O Hf O Hf O O O O Al Al Al O O O O Al O O Ga O O O Ga O Al Al O O", "tags": "01110001101101101001010101101101101111000100010111111011000110001001110122111111122221211221121121211211112212212122222112221121222221112211212111111111111111111111", "positions_angstrom": [[1.367, 3.552, 9.142], [1.172, 4.924, 11.289], [6.823, 4.982, 9.676], [3.425, 5.545, 14.441], [2.68, 0.043, 7.347], [1.785, 3.06, 7.646], [7.221, 2.867, 6.031], [4.446, 9.741, 12.963], [8.846, 8.805, 10.959], [1.906, 1.447, 7.579], [6.597, 10.155, 11.523], [3.923, 8.285, 12.391], [5.672, 4.278, 8.734], [8.118, 7.704, 16.343], [5.03, 7.167, 12.664], [3.459, 10.0, 8.693], [3.612, 2.862, 14.034], [0.466, 3.497, 6.721], [2.461, 7.602, 8.673], [1.545, 10.254, 15.702], [6.526, 1.433, 5.63], [2.269, 6.642, 14.271], [8.234, 2.994, 7.383], [7.882, 10.047, 10.546], [9.153, 5.465, 6.653], [5.542, 5.762, 12.094], [8.536, 3.6, 15.007], [6.089, 9.77, 6.864], [8.756, 0.898, 10.648], [5.619, 0.333, 12.57], [8.081, 5.749, 8.972], [10.48, 8.95, 10.949], [2.886, 10.302, 14.868], [5.876, 3.805, 6.244], [2.062, 7.331, 15.689], [0.595, 7.539, 11.423], [4.62, 4.438, 12.111], [1.361, 3.392, 10.791], [10.291, 7.312, 7.966], [7.688, 7.738, 7.441], [4.943, 3.433, 7.555], [0.348, 10.279, 11.818], [8.811, 6.591, 7.774], [9.366, 3.856, 6.501], [3.839, 0.305, 6.199], [3.701, 8.472, 10.82], [5.399, 0.698, 6.596], [2.755, 2.809, 11.395], [9.294, 5.764, 11.961], [5.956, 6.052, 10.544], [2.645, 7.843, 13.213], [0.368, 6.075, 12.09], [8.11, 4.721, 12.252], [5.242, 8.067, 8.654], [7.559, 4.063, 10.846], [9.792, 2.72, 15.424], [3.756, 8.474, 9.225], [8.5, 3.417, 5.111], [6.584, 8.789, 8.031], [5.04, 1.762, 12.139], [0.863, 6.072, 13.635], [1.533, 9.385, 7.051], [3.312, 3.668, 7.344], [7.314, 9.8, 9.08], [6.218, 0.316, 14.114], [0.505, 9.265, 9.443], [5.182, 1.82, 7.786], [9.855, 1.095, 11.855], [8.602, 3.703, 13.393], [3.971, 2.99, 12.472], [1.046, 8.33, 8.229], [0.185, 2.438, 11.431], [8.438, 9.666, 22.354], [4.94, 0.601, 23.881], [6.873, 5.483, 12.96], [1.255, 0.213, 18.554], [9.902, 9.2, 18.097], [4.893, 5.212, 18.397], [8.369, 9.391, 20.172], [5.025, 1.668, 19.95], [10.11, 2.8, 19.791], [10.185, 5.534, 22.073], [1.433, 4.415, 22.358], [3.188, 0.278, 22.07], [3.186, 5.525, 22.063], [3.179, 4.072, 18.53], [10.188, 0.283, 22.062], [4.935, 6.768, 19.939], [1.449, 5.218, 18.351], [6.688, 7.001, 23.455], [1.436, 0.6, 23.883], [1.447, 6.834, 19.748], [4.94, 0.24, 18.512], [1.433, 3.042, 23.832], [3.11, 1.054, 18.462], [1.249, 1.184, 16.464], [4.932, 3.043, 23.836], [8.194, 5.891, 17.59], [3.185, 2.999, 21.876], [6.634, 9.36, 18.146], [6.797, 2.973, 19.779], [8.435, 5.854, 23.889], [8.357, 4.926, 15.875], [0.075, 3.687, 17.982], [1.437, 9.336, 20.064], [10.024, 1.239, 18.351], [10.186, 8.257, 21.875], [6.686, 8.255, 21.872], [6.566, 8.015, 19.8], [10.187, 7.004, 23.46], [4.937, 5.852, 23.877], [5.012, 9.442, 20.274], [10.188, 3.007, 21.875], [6.834, 4.402, 18.259], [3.188, 6.998, 23.451], [3.187, 8.251, 21.867], [10.188, 1.75, 23.456], [6.688, 0.282, 22.064], [6.688, 1.748, 23.46], [3.169, 2.61, 19.856], [8.517, 4.102, 20.249], [8.438, 0.6, 23.882], [1.437, 9.665, 22.354], [3.187, 1.748, 23.46], [10.112, 7.826, 19.628], [5.046, 4.169, 20.189], [8.436, 8.295, 23.828], [3.228, 7.883, 19.779], [4.936, 8.293, 23.825], [8.439, 3.042, 23.83], [4.936, 4.41, 22.357], [6.688, 5.53, 22.066], [8.437, 4.417, 22.36], [8.242, 10.439, 16.25], [6.701, 1.67, 18.04], [8.239, 6.905, 19.53], [1.439, 8.294, 23.826], [4.938, 9.664, 22.354], [1.347, 1.651, 20.072], [8.314, 0.228, 18.552], [1.439, 5.853, 23.884], [9.018, 0.998, 13.236], [6.682, 3.003, 21.879], [1.275, 4.216, 20.193], [3.426, 4.048, 15.334], [0.646, 2.858, 16.465], [4.621, 10.242, 15.053], [0.207, 9.571, 15.078], [3.237, 6.551, 17.908], [6.217, 6.795, 17.694], [4.848, 3.837, 16.506], [6.433, 8.25, 16.704], [3.919, 8.931, 18.21], [1.884, 9.378, 17.071], [8.0, 0.878, 14.699], [4.925, 8.616, 15.829], [5.013, 0.847, 16.419], [7.251, 2.548, 15.324], [9.457, 8.99, 16.232], [10.161, 6.368, 18.035], [5.91, 2.4, 16.512], [3.205, 8.068, 16.775], [1.898, 4.069, 16.256], [8.299, 1.588, 20.043]]}, "structure_after_r2SCAN": {"cell_angstrom": [10.5, 10.5, 29.0], "elements": "O O Si O Si Si Si O O O O Si O O O O O O O Si O Si O Si O Si Si O O Si O Si O O O O O Si O O Si O Si Si O O Si O O O O Si Si O O O Si O Si O O O O O O O O Si O Si Si O Hf O O Hf O Hf O O Hf O Hf O O O O O Hf Hf O O Hf O O O O Hf O O Hf O O O O O O O Hf Hf O O O O Hf O Hf O Hf Hf O O Hf Hf Hf O O Hf O O Hf O Hf O O O O Hf O Hf O O O O Al Al Al O O O O Al O O Ga O O O Ga O Al Al O O", "tags": "01110001101101101001010101101101101111000100010111111011000110001001110122111111122221211221121121211211112212212122222112221121222221112211212111111111111111111111", "positions_angstrom": [[1.367, 3.552, 9.142], [1.157, 5.035, 11.234], [6.805, 5.014, 9.672], [3.462, 5.75, 14.438], [2.68, 0.043, 7.347], [1.785, 3.06, 7.646], [7.221, 2.867, 6.031], [4.442, 9.892, 12.903], [8.845, 8.909, 11.003], [1.906, 1.447, 7.579], [6.598, 10.301, 11.493], [3.93, 8.416, 12.379], [5.672, 4.278, 8.734], [8.089, 7.95, 16.288], [5.058, 7.314, 12.629], [3.459, 10.0, 8.693], [3.632, 3.031, 14.024], [0.466, 3.497, 6.721], [2.461, 7.602, 8.673], [1.523, 10.502, 15.626], [6.526, 1.433, 5.63], [2.264, 6.799, 14.26], [8.234, 2.994, 7.383], [7.884, 10.13, 10.526], [9.153, 5.465, 6.653], [5.54, 5.895, 12.065], [8.512, 3.794, 14.988], [6.089, 9.77, 6.864], [8.771, 0.979, 10.572], [5.612, 0.487, 12.519], [8.081, 5.749, 8.972], [10.48, 9.041, 10.958], [2.86, 10.552, 14.779], [5.876, 3.805, 6.244], [2.014, 7.515, 15.66], [0.602, 7.65, 11.462], [4.597, 4.588, 12.094], [1.346, 3.49, 10.784], [10.291, 7.312, 7.966], [7.688, 7.738, 7.441], [4.943, 3.433, 7.555], [0.351, 10.402, 11.775], [8.811, 6.591, 7.774], [9.366, 3.856, 6.501], [3.839, 0.305, 6.199], [3.68, 8.528, 10.81], [5.399, 0.698, 6.596], [2.731, 2.93, 11.416], [9.295, 5.881, 11.932], [5.951, 6.123, 10.505], [2.653, 7.997, 13.209], [0.372, 6.172, 12.074], [8.107, 4.848, 12.23], [5.242, 8.067, 8.654], [7.54, 4.132, 10.864], [9.751, 2.896, 15.413], [3.756, 8.474, 9.225], [8.5, 3.417, 5.111], [6.584, 8.789, 8.031], [5.032, 1.917, 12.096], [0.899, 6.152, 13.608], [1.533, 9.385, 7.051], [3.312, 3.668, 7.344], [7.314, 9.8, 9.08], [6.196, 0.501, 14.066], [0.505, 9.265, 9.443], [5.182, 1.82, 7.786], [9.841, 1.205, 11.802], [8.605, 3.855, 13.38], [3.964, 3.136, 12.457], [1.046, 8.33, 8.229], [0.156, 2.563, 11.418], [8.418, 9.922, 22.278], [4.92, 0.858, 23.806], [6.873, 5.623, 12.929], [1.246, 0.464, 18.49], [9.885, 9.44, 18.023], [4.875, 5.467, 18.336], [8.346, 9.652, 20.097], [5.009, 1.924, 19.883], [10.097, 3.049, 19.72], [10.165, 5.79, 21.997], [1.414, 4.671, 22.282], [3.168, 0.534, 21.994], [3.166, 5.782, 21.988], [3.162, 4.327, 18.463], [10.168, 0.54, 21.986], [4.917, 7.024, 19.881], [1.433, 5.474, 18.27], [6.668, 7.258, 23.379], [1.416, 0.856, 23.807], [1.431, 7.085, 19.661], [4.909, 0.491, 18.455], [1.413, 3.299, 23.757], [3.093, 1.317, 18.392], [1.24, 1.426, 16.403], [4.913, 3.3, 23.761], [8.166, 6.151, 17.524], [3.166, 3.256, 21.8], [6.606, 9.609, 18.069], [6.779, 3.232, 19.706], [8.415, 6.11, 23.813], [8.345, 5.13, 15.836], [0.08, 3.927, 17.91], [1.419, 9.585, 19.994], [10.011, 1.478, 18.296], [10.166, 8.513, 21.8], [6.667, 8.511, 21.796], [6.54, 8.27, 19.73], [10.168, 7.26, 23.385], [4.917, 6.109, 23.802], [4.993, 9.703, 20.202], [10.168, 3.264, 21.799], [6.81, 4.669, 18.205], [3.168, 7.255, 23.375], [3.167, 8.508, 21.792], [10.168, 2.007, 23.38], [6.669, 0.539, 21.989], [6.668, 2.005, 23.384], [3.154, 2.866, 19.785], [8.51, 4.362, 20.171], [8.418, 0.857, 23.806], [1.417, 9.922, 22.278], [3.167, 2.005, 23.385], [10.092, 8.07, 19.552], [5.017, 4.42, 20.124], [8.416, 8.552, 23.752], [3.204, 8.13, 19.713], [4.916, 8.55, 23.75], [8.419, 3.298, 23.754], [4.916, 4.667, 22.282], [6.668, 5.786, 21.99], [8.417, 4.674, 22.284], [8.229, 10.674, 16.197], [6.674, 1.922, 17.971], [8.214, 7.17, 19.456], [1.419, 8.55, 23.751], [4.918, 9.921, 22.278], [1.334, 1.899, 20.003], [8.295, 0.482, 18.477], [1.419, 6.109, 23.808], [8.985, 1.141, 13.167], [6.662, 3.26, 21.803], [1.258, 4.471, 20.122], [3.438, 4.24, 15.299], [0.636, 3.095, 16.401], [4.586, 10.466, 15.001], [0.181, 9.83, 15.008], [3.229, 6.797, 17.841], [6.187, 7.049, 17.629], [4.838, 4.046, 16.461], [6.401, 8.496, 16.64], [3.882, 9.182, 18.151], [1.864, 9.618, 16.988], [7.972, 1.084, 14.634], [4.88, 8.844, 15.774], [4.985, 1.069, 16.355], [7.217, 2.75, 15.264], [9.445, 9.223, 16.167], [10.132, 6.614, 17.972], [5.882, 2.613, 16.449], [3.169, 8.305, 16.713], [1.893, 4.285, 16.173], [8.276, 1.848, 19.962]]}, "run_times": ["melt and quench of 2 cells with the learned potential PET-MAD, 64 runs (164 atoms): 2,020 to 6,448 s each on 4 vCPUs (AMD EPYC, Intel Xeon).", "r²SCAN relaxation, 128 runs (164 atoms): 102 to 666 s each on 16 vCPUs (AMD EPYC, Intel Xeon).", "HSE06 single point, 4 runs (164 atoms): 408 to 1,128 s each on 16 vCPUs (AMD EPYC, Intel Xeon)."]}